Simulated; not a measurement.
{"formula": "RaPdPoO6", "space_group": "P312", "property": "relaxed structure and formation energy", "method": {"name": "r²SCAN", "program": "our DFT code", "known_error": "On oxides and halides in our tests, it missed measured formation enthalpies by 0.07 eV per atom and volumes by 1% on average."}, "notes": ["A learned potential took the relaxation's first steps, and DFT finished it. No distortion of lower symmetry was looked for, except any that an order of spins or orbitals brings, so the crystal may be unstable against one.", "The values with spin–orbit coupling rest on a further run, with no atom moved. All the others leave it out. In our tests on six compounds, our DFT code and VASP differed by 0.01 eV per atom on average in the coupling's effect on the formation energy.", "The hull is built from a list of measured and predicted phases of these elements, in the same method. Most of those were relaxed by a learned potential and then loosely by DFT, which in a few left the potential's cell as it was.", "In our tests the cohesive energies of 22 transition metals missed by 0.4 eV per atom on average, and a compound carries its elements' errors in proportion.", "Without spin–orbit coupling, which lowers free atoms of Tl, Pb, Bi and Po, the cohesive energy is too high.", "The density takes Po's mass number as 209.", "Our list of phases has no other structure of this formula, so none was compared.", "Nearly all the compounds of Po and Ra from which the hull is built are copies of like elements' compounds, so a missing competing phase is likelier than usual.", "Polonium and radium have no stable isotopes, so this crystal is radioactive.", "In our tests on compounds of Rh, Ir, Pd, Pt or Au with oxygen or a halogen, the gap in r²SCAN was typically 30 to 50% narrower than HSE06's, which may itself be too wide."], "structure": {"cell": {"a": 5.367, "c": 6.031}, "sites": [["Ra", "1a", 0, 0, 0], ["Pd", "1d", "1/3", "2/3", 0.5], ["Po", "1f", "2/3", "1/3", 0.5], ["O", "6l", 0.0098, 0.3801, 0.6881]], "relaxed_in": "r²SCAN", "before_relaxation": {"source": "a guess, made by putting other elements into another crystal's structure, with its cell estimated from like compounds, by learned potentials and a fit to DFT's volumes", "space_group": "P312", "cell": {"a": 5.388, "c": 5.9}, "sites": [["Ra", "1a", 0, 0, 0], ["Pd", "1d", "1/3", "2/3", 0.5], ["Po", "1f", "2/3", "1/3", 0.5], ["O", "6l", 0.0094, 0.3854, 0.6969]]}}, "values": {"formation_energy_eV_per_atom": -1.252, "energy_above_hull_meV_per_atom": 5, "cohesive_energy_eV_per_atom": 4.0, "band_gap_eV": 1.83, "gap_is_direct": false, "least_direct_gap_eV": 1.86, "density_g_per_cm3": 7.03, "volume_Å3_per_atom": 16.72, "magnetic_order": "none", "formation_energy_with_spin_orbit_eV_per_atom": -1.176, "band_gap_with_spin_orbit_eV": 1.8, "least_direct_gap_with_spin_orbit_eV": 1.8, "dimensions_of_bonding": 3, "is_polar": false, "nearest_neighbours_Å": {"Pd–O": 2.0, "Po–O": 2.07, "Ra–O": 2.76}, "neighbours": {"Ra": "6 O at 2.76 Å [RaO₆ octahedron, angles 79 to 103°]", "Pd": "6 O at 2.00 Å [PdO₆ octahedron, angles 82 to 96°]", "Po": "6 O at 2.07 Å [PoO₆ octahedron, angles 79 to 97°]", "O": "1 Pd at 2.00 Å, 1 Po at 2.07 Å (Pd–O–Po 99°) and 1 Ra at 2.76 Å"}, "shortest_distances_of_other_pairs_Å": {"Pd–Po": 3.1}, "lowest_mixture_of_other_formulas": [{"formula": "RaPdO3", "space_group": "P6_3mc", "share_of_atoms": 0.556, "formation_energy_eV_per_atom": -1.603, "structure_is_by_analogy": true}, {"formula": "PoO2", "space_group": "Pbca", "share_of_atoms": 0.333, "formation_energy_eV_per_atom": -1.09, "structure_is_by_analogy": true}, {"formula": "O2", "space_group": "C2/m", "share_of_atoms": 0.111, "formation_energy_eV_per_atom": -0.028, "structure_is_from": "the Materials Project"}], "energy_above_that_mixture_meV_per_atom": 5}, "notes_on_the_results": {"notes": ["Through its 6 O, Ra shares corners with 6 Pd and 6 Po. Through its 6 O, Pd shares edges with 3 Po, and corners with 6 Ra. Through its 6 O, Po shares edges with 3 Pd, and corners with 6 Ra.", "The formation energy is relative to bcc Ra, fcc Pd (ferromagnetic in r²SCAN, unlike the real metal; the moments lower that metal by about 10 meV per Pd atom), simple cubic Po and O₂ molecules.", "The PoO₂ in the mixture lies 73 meV per atom below a measured form, which is in space group Fm-3m (COD 1534201).", "The relaxed crystal is itself among the listed phases, one built by analogy with a form of BaPdTeO₆.", "No moments survive from a start with parallel spins.", "The band gap is indirect, from M to Γ. The least direct gap lies at a point near k = (0.33, 0.33, 0.07). Here k is in the reciprocal axes of the conventional cell."]}, "run_times": {"relaxation_and_ground_state": ["The learned potential PET-MAD, first guess at the structure, which DFT may not use (9 atoms): 15 s on 4 vCPUs (Intel Xeon).", "Our DFT code, r²SCAN single point, 3 runs (9 atoms): from 13 s (4×4×4 k-mesh) to 41 s (81 k-points, spin-polarised) on 4 vCPUs (Intel Xeon), summing to 81 s.", "Our DFT code, r²SCAN relaxation (9 atoms, 81 k-points, 11 steps): 1.7 min on 4 vCPUs (Intel Xeon).", "Our DFT code, r²SCAN single point with band energies, 3 runs (9 atoms, 81 k-points): from 20 s (bands at 22 k-points) to 38 s (bands at 67 k-points) on 4 vCPUs (Intel Xeon), summing to 84 s.", "Our DFT code, r²SCAN+SOC single point with band energies (9 atoms, 4×4×4 k-mesh, bands at 10 k-points): 86 s on 4 vCPUs (Intel Xeon).", "Together these used 24 vCPU-minutes."]}}